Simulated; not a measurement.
{"formula": "BiZnCoO5", "space_group": "P2_1/c", "property": "band gap", "method": {"name": "HSE06, without phonons or spin–orbit coupling, but for the values that name the coupling", "program": "dft", "known_error": "In our tests on 44 magnetic insulators of 3d metals, HSE06 missed the measured gap, mostly an edge of absorption, by 0.7 eV on average, and was usually too wide."}, "notes": ["HSE06's band edges were sought on its k-mesh, at points where the ground state's bands lie at or near their edges, and where its own levels pointed to a narrower gap. So a place that symmetry doesn't fix is usually taken from those bands, and is only rough.", "That is with the moments along c, and is only an estimate, since a magnet's band edges may be other states in the two methods.", "Coordinates of k are in the reciprocal axes of the conventional cell.", "The remaining notes are on the crystal's structure and ground state.", "r²SCAN+U can choose the wrong magnetic order, or give one to a crystal that really has none."], "caution": "The crystal's structure or ground state is in some doubt; see the notes after the results.", "structure": {"cell": {"a": 5.097, "b": 10.492, "c": 8.359, "beta": 102.65}, "sites": [["Bi", "4e", 0.0368, 0.0997, 0.1574], ["Zn", "4e", 0.4824, 0.1329, 0.8517], ["Co", "4e", 0.1045, 0.6181, 0.9249], ["O", "4e", 0.113, 0.5597, 0.1326], ["O", "4e", 0.2018, 0.2177, 0.6908], ["O", "4e", 0.2244, 0.0484, 0.9628], ["O", "4e", 0.2755, 0.7188, 0.4692], ["O", "4e", 0.2996, 0.5454, 0.7825]], "relaxed_in": "r²SCAN+U (U = 2.3 eV on Co)", "starting_structure": "a calculated one from the Materials Project"}, "values": {"band_gap_eV": 1.88, "gap_type": "indirect", "valence_top_at": "near k = (0.33, 0.5, −0.23)", "conduction_bottom_at": "Γ", "least_direct_gap_eV": 2.0, "least_direct_gap_at": "Γ", "band_gap_with_spin_orbit_eV": 1.91, "sizes_of_the_largest_moments_within_atomic_spheres_μB": {"Co": 2.95, "O": 0.16}}, "ground_state": {"method": "r²SCAN+U", "program": "dft", "energy_above_hull_meV_per_atom": 152, "band_gap_eV": 0.89, "band_gap_with_spin_orbit_eV": 0.92, "magnetic_order": "antiferromagnetic", "kind_of_order_is_decided_in_this_method": false}, "notes_on_the_results": {"notes": ["The gap with spin–orbit coupling is HSE06's, plus the 0.03 eV that the coupling adds to the gap in r²SCAN+U on this structure.", "The remaining notes are on the crystal's structure and ground state.", "The crystal's relaxation moved far from the starting structure."]}, "run_times": {"this_property": ["HSE06 single point with band energies (32 atoms, 20 k-points, bands at 7 k-points, spin-polarised): 5.0 min on 16 vCPUs (Intel Xeon)."]}}